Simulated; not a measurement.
{"formula": "Ca2Tl8Pb", "space_group": "P4/mmm", "property": "core-level shift in X-ray photoemission", "of": {"line": "Tl 4f", "reference": "thallium, in space group 194"}, "method": {"name": "r²SCAN without spin–orbit coupling, with a core electron lifted to the Fermi level on one atom in a supercell of 44 atoms, and the valence electrons relaxed (ΔSCF). Our own script subtracts the reference crystal's result", "program": "VASP 6.6.1", "known_error": "In our tests on 43 lines of metals it missed the measured shifts by 0.3 eV on average, and Pd's and Pt's in intermetallics were about 0.6 too high."}, "notes": ["The sites of Tl are numbered as the structure lists them, and a value without a site is the mean over its atoms.", "A positive shift is a higher binding energy than the reference's. The initial-state part is from the level's depth in the ground state, and the screening part is positive where the hole is screened less well than in the reference. Satellites, vibrations and surfaces are left out.", "The level's depth is from the crystal's own cell, and the screening part from two runs of the supercell with the same settings, with the hole and without. There the hole's atom is a species of its own, and the others may have softer PAW files.", "The reference was calculated at its measured structure."], "structure": {"cell": {"a": 4.887, "c": 13.779}, "sites": [["Ca", "2g", 0, 0, 0.329], ["Tl", "2e", 0, 0.5, 0.5], ["Tl", "2h", 0.5, 0.5, 0.3299], ["Tl", "4i", 0, 0.5, 0.155], ["Pb", "1a", 0, 0, 0]], "relaxed_in": "r²SCAN", "starting_structure": "a calculated one from the Alexandria database"}, "values": {"binding_energy_from_the_fermi_level_eV": 117.63, "binding_energy_shift_eV": -0.17, "initial_state_part_eV": -0.03, "screening_part_eV": -0.14, "binding_energy_from_the_fermi_level_by_site_eV": {"Tl1": 117.59, "Tl2": 117.56, "Tl3": 117.67}, "binding_energy_shift_by_site_eV": {"Tl1": -0.2, "Tl2": -0.24, "Tl3": -0.13}, "initial_state_part_by_site_eV": {"Tl1": -0.03, "Tl2": -0.06, "Tl3": -0.02}, "screening_part_by_site_eV": {"Tl1": -0.18, "Tl2": -0.17, "Tl3": -0.11}, "counted_from": "the Fermi level", "reference_counted_from": "the Fermi level"}, "ground_state": {"method": "r²SCAN", "program": "our DFT code", "energy_above_hull_meV_per_atom": 61, "magnetic_order": "none"}, "repeats": [{"of": "a core-hole calculation", "report": ["Binding energies of Tl 4f7/2 by our DFT code in r²SCAN, with a hole in the same supercell and on the same scale: Tl1 117.60, Tl2 117.57, Tl3 117.68 eV. Their zero is corrected by VASP's finer mesh of k-points, so this doesn't check where that lies. Less VASP's initial-state estimate, they leave a mean screening shift of −0.14 eV. Whether the crystal is treated as a metal is taken from VASP.", "The second screening shift is our DFT code's whole shift less VASP's initial-state estimate, so it includes any difference between the codes' ground-state levels."], "run_times": {"this_calculation": ["Our DFT code, r²SCAN ΔSCF core-level binding energy from a ground state and a core-hole run, 4 runs: from 55 s (36 atoms, 3×3×3 k-mesh) to 4.7 min (44 atoms, 36 k-points) on 16 vCPUs, summing to 9.4 min."]}}], "run_times": {"this_property": ["Its runs, timed or not, include those on its reference."]}}